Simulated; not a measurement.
{"film": "amorphous CaMgSi₂O₆", "guest": "Hf", "method": "Plane-wave PAW DFT in our DFT code, at Γ, in fixed periodic cells with one added atom of the guest. Many starts were proposed by a learned potential, and r²SCAN found every structure here, with a cutoff of 330 eV, coarse grids and a held total spin. Energies are single points at those structures, with a free spin and the program's search for lower electronic states, in r²SCAN, r²SCAN+rVV10 and PBEsol at 570 eV, and in HSE06 and DD-PBE0 at 510 eV. (The cutoffs are smooth, and the program's warnings quote their upper ends, 10% higher.) Another method may prefer another site, spin or path than r²SCAN's. DD-PBE0 is PBE0 with 1/ε∞ of exact exchange, here 0.38. A full shell with a wide gap was tested for a magnetic state only in r²SCAN. There is no spin–orbit coupling, and no thermal or zero-point term. A cell's highest filled and lowest empty Kohn–Sham levels are given where they lie at the guest, shifted for its images, which can put them outside the gap.", "cells": "The film is modelled by 6 periodic cells, with no surface, which were chosen from 8 for a low energy, a wide gap and few dangling bonds. First the learned potential PET-MAD-S 1.6 quenched them from the melt at a median rate of about 70 K/ps, with springs to keep hot anions from pairing. r²SCAN, in an earlier build of our DFT code, then aged each by keeping whichever of over 100 local disturbances lowered it, and r²SCAN+rVV10 relaxed it to zero stress. This record uses 2 of them.", "check_against_measurements": "We found no measured energy of solution or charge level to check these against. Ten ions' bonds in silica, two silicate glasses and As₂Se₃ were a mean of 3.7% from those in X-ray absorption, and mostly too long, which missed our mark of 3%. The measured ions have compensating charges nearby, which these lack, and six are in a glass of another composition.", "known_errors": "Cells scatter by a median 0.14 eV, and in 10 trials another seed's first search moved the stablest energy by a mean of 0.15 eV (each about 6% of a typical one), and at worst by 0.65 eV. In cells four times as large, 9 energies at charge +1 moved by a mean of 0.02 eV (about 1%), 16 at +2 by 0.10 eV (2%), and 10 at higher charges by 0.25 eV (5%), and at worst by 0.53 eV. About a tenth of charged sites have a potential that is centred away from the guest, and can be further off. VASP's r²SCAN, at the same structures, differed from 21 energies of solution by a mean of 0.04 eV (1.5%). A search twice as hard found a site over 0.1 eV lower for 16 of 81 charges, and ended that much higher for 3. Real films have rarer and deeper sites, and other defects, than a few small cells do, and their density may differ.", "film_alone": {"atoms_in_a_cell": {"Ca": 11, "Mg": 11, "O": 66, "Si": 22}, "density_g_per_cm3": 2.88, "r²SCAN_permittivity_at_Γ_as_a_median_of_three_cells": {"static": 7.91, "optical": 2.63}, "gap_at_Γ_eV": {"r²SCAN": 4.8, "r²SCAN+rVV10": 4.7, "PBEsol": 4.13, "HSE06": 5.9, "DD-PBE0": 7.95}}, "definitions": "An energy of solution is that of moving one atom from its own crystal (hcp Hf, relaxed in each semilocal method on a dense mesh), or from the vacuum, to the lowest site found in a cell. Any electrons go to or from the middle of that method's gap. A real contact sets another Fermi level, and each eV higher adds the charge × 1 eV, so a negative energy needn't mean that the metal dissolves. A charge is the whole cell's, and needn't be the guest's oxidation state. Its images are corrected by Kumagai and Oba's scheme. Charges from 0 to +4 were tried. A learned potential relaxed over 100 starts in a cell, in its voids and its bonds, and at each charge r²SCAN relaxed the lowest few and some others. In cell 1 r²SCAN also started from low sites found there for Ni, In and Ru. In cell 2 r²SCAN also started from low sites found there for Mo, Au and Co. The guest replaces no atom, so a slow reaction with the film could end lower. A charge has values only if r²SCAN leaves no loose electron, hole or spin in the film in at least half of the cells, though the film's own bonds may take up or give a pair of electrons. A level under 0 or over the gap lies in a band. Two of the film's atoms count as bonded up to 0.33 Å over their covalent radii's sum, unless both are Si, Ge, B or P and they share two or more N, O or C neighbours. A bond is listed as broken or made only if their distance also changes by over 0.5 Å, and a metal's contacts with metals, Si or Ge aren't listed.", "stablest_charge_at_mid-gap": {"r²SCAN": "+4", "r²SCAN+rVV10": "+4", "PBEsol": "+4", "HSE06": "+4", "DD-PBE0": "+4"}, "its_mean_energy_of_solution_eV": {"from_its_crystal": {"r²SCAN": -3.64, "r²SCAN+rVV10": -3.98, "PBEsol": -3.43}, "from_the_free_atom": {"r²SCAN": -10.0, "r²SCAN+rVV10": -10.67, "PBEsol": -10.49, "HSE06": -10.62, "DD-PBE0": -11.55}}, "references'_moments_μB": {"the_free_atom": 2.0}, "mean_charge_levels_over_the_valence_edge_eV": {"r²SCAN": {"+4/0": 3.36}, "r²SCAN+rVV10": {"+4/+2": 3.34, "+2/0": 3.35}, "PBEsol": {"+4/+2": 2.9, "+2/0": 3.0}, "HSE06": {"+4/0": 4.21}, "DD-PBE0": {"+4/0": 5.48}}, "methods_agree_on": {"the_stablest_charge": true, "the_sign_from_its_crystal": true, "the_sign_from_the_free_atom": true}, "by_charge": {"0": {"mean_from_its_crystal_eV": {"r²SCAN": 0.21, "r²SCAN+rVV10": 0.0, "PBEsol": 0.12}, "mean_from_the_free_atom_eV": {"r²SCAN": -6.15, "r²SCAN+rVV10": -6.69, "PBEsol": -6.94, "HSE06": -5.6, "DD-PBE0": -5.52}, "r²SCAN_lowest_sites": {"cell 1": {"from_its_crystal_eV": 0.72, "film's_bonds_changed": {"broken": {"Ca–O": 8, "Mg–O": 1, "Si–O": 3}, "made": {"Ca–O": 3, "Mg–O": 3, "Si–O": 1}}, "neighbours_Å": "O 2.01, O 2.02, O 2.07, O 2.27, O 2.43, O 2.52, O 2.64", "guest's_Bader_charge_e": 2.4, "cell's_moment_μB": 0, "highest_filled_level": {"over_the_film's_valence_edge_eV": 3.23, "share_on_the_guest": 0.16}, "atoms_within_3.6_Å_of_the_guest_xyz": "O 0.00 1.67 1.12; O 1.73 -0.61 0.86; O -0.36 -2.00 -0.40; O -1.06 -0.77 1.85; O -1.06 0.48 -2.13; O 1.17 -0.72 -2.11; O -2.61 0.37 0.17; Si 0.97 2.53 -0.03; Mg 1.98 -1.90 -0.68; Si -2.42 0.11 1.76; Si -0.21 -0.72 -2.95; Mg -0.69 -2.88 1.35; Mg 1.54 -0.27 2.99; Ca -2.82 -1.33 -1.36; Mg 3.32 0.78 0.83"}, "cell 2": {"from_its_crystal_eV": -0.3, "film's_bonds_changed": {"broken": {"Ca–O": 2, "Mg–O": 4, "Si–O": 5}, "made": {"Ca–O": 1, "Mg–O": 6, "Si–O": 2}}, "neighbours_Å": "O 1.99, O 1.99, O 2.04, O 2.09, O 2.16, O 2.27", "guest's_Bader_charge_e": 2.74, "cell's_moment_μB": 0, "highest_filled_level": {"over_the_film's_valence_edge_eV": 1.83, "share_on_the_guest": 0.01}, "atoms_within_3.6_Å_of_the_guest_xyz": "O -0.45 1.35 -1.39; O 1.96 0.24 -0.22; O 0.21 -1.91 -0.68; O -0.85 1.39 1.32; O -0.58 -1.33 1.60; O -2.13 -0.47 -0.62; Mg -1.69 -2.42 0.12; Si -1.01 2.86 -1.17; Si -2.31 -0.73 -2.24; Mg 1.49 -2.95 0.49; Si -2.01 1.20 2.46; O 1.72 1.10 2.81; Si -0.87 -1.31 3.17; Mg 0.99 -2.41 -2.41; Si 3.50 0.58 -0.15"}}}, "+1": {"mean_from_its_crystal_eV": {"r²SCAN": -0.55, "r²SCAN+rVV10": -0.78, "PBEsol": -0.56}, "mean_from_the_free_atom_eV": {"r²SCAN": -6.91, "r²SCAN+rVV10": -7.47, "PBEsol": -7.62, "HSE06": -6.63, "DD-PBE0": -6.83}, "r²SCAN_lowest_sites": {"cell 1": {"from_its_crystal_eV": -0.28, "charge_correction_in_that_eV": 0.36, "film's_bonds_changed": {"broken": {"Ca–O": 7, "Mg–O": 1, "Si–O": 3}, "made": {"Ca–O": 3, "Mg–O": 3, "Si–O": 1}}, "neighbours_Å": "O 2.01, O 2.03, O 2.07, O 2.21, O 2.40, O 2.43, O 2.51", "guest's_Bader_charge_e": 2.54, "cell's_moment_μB": 1.0, "guest's_Hirshfeld_moment_μB": 0.2, "highest_filled_level": {"over_the_film's_valence_edge_eV": 2.21, "share_on_the_guest": 0.15}, "lowest_empty_level": {"over_the_film's_valence_edge_eV": 3.69, "share_on_the_guest": 0.19}, "atoms_within_3.6_Å_of_the_guest_xyz": "O -0.53 -1.90 -0.38; O 1.75 -0.57 0.85; O 0.17 1.79 1.02; O -0.92 -0.66 1.90; O -0.99 0.55 -2.12; O 1.18 -0.68 -2.02; O -2.47 0.42 0.21; Si 1.22 2.53 -0.06; Mg 2.15 -1.81 -0.67; Si -2.31 0.18 1.80; Si -0.17 -0.68 -2.92; Mg -0.67 -2.78 1.39; Ca -2.78 -1.32 -1.32; Mg 1.60 -0.26 3.01"}, "cell 2": {"from_its_crystal_eV": -0.83, "charge_correction_in_that_eV": 0.25, "film's_bonds_changed": {"broken": {"Ca–O": 1, "Mg–O": 5, "Si–O": 4}, "made": {"Ca–O": 1, "Mg–O": 6, "Si–O": 1, "Si–Si": 1}}, "neighbours_Å": "O 1.95, O 2.06, O 2.06, O 2.07, O 2.42, O 2.56", "guest's_Bader_charge_e": 2.62, "cell's_moment_μB": 1.0, "guest's_Hirshfeld_moment_μB": 0.23, "highest_filled_level": {"over_the_film's_valence_edge_eV": 2.71, "share_on_the_guest": 0.18}, "lowest_empty_level": {"over_the_film's_valence_edge_eV": 4.2, "share_on_the_guest": 0.22}, "atoms_within_3.6_Å_of_the_guest_xyz": "O 1.82 -0.07 -0.69; O -1.28 1.24 1.03; O -0.33 -1.30 -1.56; O -0.70 -1.53 1.20; O -0.19 1.98 -1.39; O 1.20 0.67 2.16; Si -1.72 1.52 -1.68; Si -1.87 -0.89 -2.05; O -2.77 -1.38 -0.83; O 2.24 -2.14 1.24; Si 2.14 1.94 1.73; Si -2.43 0.92 2.14; Si -1.14 -1.59 2.76; Si 3.32 0.36 -0.55; O 1.15 3.08 1.14; O -1.56 -0.02 3.24"}}}, "+2": {"mean_from_its_crystal_eV": {"r²SCAN": -1.71, "r²SCAN+rVV10": -2.0, "PBEsol": -1.76}, "mean_from_the_free_atom_eV": {"r²SCAN": -8.07, "r²SCAN+rVV10": -8.68, "PBEsol": -8.82, "HSE06": -8.08, "DD-PBE0": -8.51}, "r²SCAN_lowest_sites": {"cell 1": {"from_its_crystal_eV": -1.67, "charge_correction_in_that_eV": 0.93, "film's_bonds_changed": {"broken": {"Ca–O": 7, "Mg–O": 1, "Si–O": 3}, "made": {"Ca–O": 4, "Mg–O": 4, "Si–O": 2}}, "neighbours_Å": "O 2.01, O 2.07, O 2.11, O 2.23, O 2.32, O 2.33, O 2.49", "guest's_Bader_charge_e": 2.64, "cell's_moment_μB": 0, "highest_filled_level": {"over_the_film's_valence_edge_eV": 0.7, "share_on_the_guest": 0.04}, "atoms_within_3.6_Å_of_the_guest_xyz": "O 1.73 -0.58 0.86; O -0.39 -2.02 -0.23; O 0.22 1.86 0.97; O -0.81 -0.67 1.97; O 1.12 -0.77 -1.89; O -1.05 0.45 -2.03; O -2.45 0.31 0.31; Mg 1.85 -2.16 -0.45; Si -0.22 -0.78 -2.82; Si -2.27 0.07 1.92; Si 1.31 2.67 -0.04; Mg 1.37 -0.22 2.84; Mg -0.63 -2.83 1.57; Ca -2.82 -1.37 -1.24; O -1.80 2.86 -1.24"}, "cell 2": {"from_its_crystal_eV": -1.75, "charge_correction_in_that_eV": 0.92, "film's_bonds_changed": {"broken": {"Ca–O": 1, "Mg–O": 6, "Si–O": 4}, "made": {"Ca–O": 1, "Mg–O": 6, "Si–O": 1, "Si–Si": 1}}, "neighbours_Å": "O 1.93, O 2.05, O 2.06, O 2.10, O 2.26, O 2.40, O 2.98", "guest's_Bader_charge_e": 2.78, "cell's_moment_μB": 0, "lowest_empty_level": {"over_the_film's_valence_edge_eV": 3.87, "share_on_the_guest": 0.32}, "atoms_within_3.6_Å_of_the_guest_xyz": "O 1.71 0.08 -0.90; O -1.51 1.16 0.76; O -0.85 -1.54 1.09; O -0.49 -1.24 -1.63; O 1.02 0.72 1.88; O -0.45 1.84 -1.47; O 1.99 -1.97 1.02; Si -2.02 -0.87 -2.09; Si -1.96 1.56 -1.93; Si 1.95 2.03 1.52; Si -1.33 -1.53 2.63; O -2.95 -1.30 -0.89; Si 3.22 0.51 -0.75; Si -2.65 0.93 1.91; O 0.92 3.13 0.94; O -1.75 0.06 3.05"}}}, "+4": {"mean_from_its_crystal_eV": {"r²SCAN": -3.64, "r²SCAN+rVV10": -3.98, "PBEsol": -3.43}, "mean_from_the_free_atom_eV": {"r²SCAN": -10.0, "r²SCAN+rVV10": -10.67, "PBEsol": -10.49, "HSE06": -10.62, "DD-PBE0": -11.55}, "r²SCAN_lowest_sites": {"cell 1": {"from_its_crystal_eV": -3.41, "charge_correction_in_that_eV": 2.99, "film's_bonds_changed": {"broken": {"Ca–O": 9, "Mg–O": 5}, "made": {"Ca–O": 5, "Mg–O": 3}}, "neighbours_Å": "O 2.02, O 2.07, O 2.11, O 2.16, O 2.20, O 2.24, O 2.59", "guest's_Bader_charge_e": 2.78, "cell's_moment_μB": 0, "atoms_within_3.6_Å_of_the_guest_xyz": "O -0.26 -1.99 0.28; O -0.04 1.44 1.49; O -0.81 0.73 -1.81; O -2.12 -0.01 0.42; O 1.94 -0.27 1.00; O 1.49 -0.67 -1.53; O 1.67 1.79 -0.86; Si 2.57 0.58 -1.54; Mg 0.13 -0.84 -3.00; Mg -1.51 2.66 1.08; Si -2.12 1.78 -1.88; Si 0.32 1.39 3.09; Si 2.69 0.87 1.94; Si 0.06 -3.29 1.21"}, "cell 2": {"from_its_crystal_eV": -3.86, "charge_correction_in_that_eV": 2.51, "film's_bonds_changed": {"broken": {"Ca–O": 16, "Mg–O": 14, "Si–O": 4}, "made": {"Ca–O": 17, "Mg–O": 19, "Si–O": 3}}, "neighbours_Å": "O 1.99, O 2.06, O 2.18, O 2.22, O 2.23, O 2.26, O 2.68", "guest's_Bader_charge_e": 2.79, "cell's_moment_μB": 0, "atoms_within_3.6_Å_of_the_guest_xyz": "O -1.20 -0.02 -1.58; O 1.46 -1.21 -0.81; O -0.96 -1.85 0.62; O 0.19 0.23 2.20; O 1.67 1.41 0.42; O -1.12 1.96 0.13; O 0.99 1.52 -1.97; Mg -0.88 2.23 -1.93; Si 2.01 2.27 -0.97; Si -2.62 -2.00 0.58; O -3.25 -0.55 0.60; Ca 3.24 -0.33 0.87; Mg -3.10 1.36 0.75; Si 2.37 -1.34 -2.25; Si -1.78 -0.13 -3.12"}}}}, "charges_with_no_value": {"+3": "In r²SCAN an electron lies in the film, away from the guest, in most or all of the cells."}, "doubts": ["Some of these results are doubtful; see the notes after them."], "notes_on_the_results": {"doubts": ["At charge +4 in cell 2, the film is close to its structure at another charge, which ends 0.77 eV lower in r²SCAN once the guest is taken out, and that gain isn't counted here either."]}, "run_times": ["the guest's starting places, by geometry alone, 2 runs: 11 to 12 s each on 4 vCPUs (AMD EPYC 9755).", "relaxations with a learned potential, and not DFT, 20 runs (111 atoms): 5 to 46 s each on one shared H100.", "relaxations at each charge, in r²SCAN at the searches' cutoff, in our DFT code, 2 runs (111 atoms): 169 to 172 s each on one H100.", "relaxations at each charge, in r²SCAN at the searches' cutoff, in our DFT code, 14 runs (111 atoms): 216 to 984 s each on 4 vCPUs (AMD EPYC 9755).", "relaxations of the film with the guest taken out, in r²SCAN at the searches' cutoff, in our DFT code, 5 runs (110 atoms): 177 to 1,031 s each on 4 vCPUs (AMD EPYC 9755).", "single points in r²SCAN, with the search for lower states, in our DFT code, 5 runs (110 atoms): 96 to 364 s each on 8 vCPUs (AMD EPYC 9755).", "single points in r²SCAN, then r²SCAN+rVV10, then PBEsol, with the search for lower states, in our DFT code, 12 runs (110 to 111 atoms): 50 to 298 s each on 8 vCPUs (AMD EPYC, AMD EPYC 9755, Intel Xeon).", "single points in HSE06, then DD-PBE0, with the search for lower states, in our DFT code, 2 runs (110 atoms): 20 to 23 s each on one H200.", "single points in HSE06, then DD-PBE0, with the search for lower states, in our DFT code, 10 runs (111 atoms): 17 to 43 s each on one H100.", "the free atom in r²SCAN, in our DFT code (1 atoms): 132 s on 8 vCPUs (AMD EPYC).", "the free atom in r²SCAN+rVV10, in our DFT code (1 atoms): 177 s on 8 vCPUs (AMD EPYC).", "the free atom in PBEsol, in our DFT code (1 atoms): 54 s on 8 vCPUs (AMD EPYC).", "the free atom in HSE06, in our DFT code (1 atoms): 108 s on 8 vCPUs (AMD EPYC).", "the free atom in DD-PBE0, in our DFT code (1 atoms): 426 s on 8 vCPUs (AMD EPYC 9755).", "the guest's own crystal, relaxed in r²SCAN, in our DFT code (2 atoms): 23 s on 8 vCPUs (AMD EPYC).", "the guest's own crystal, relaxed in r²SCAN+rVV10, in our DFT code (2 atoms): 26 s on 8 vCPUs (AMD EPYC).", "the guest's own crystal, relaxed in PBEsol, in our DFT code (2 atoms): 13 s on 8 vCPUs (AMD EPYC)."]}